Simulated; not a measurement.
{"formula": "MgV3O8", "space_group": "P2_1/c", "property": "band gap and magnetic moments under pressure", "method": {"name": "r²SCAN+U (U = 1 eV on V), from cells of slightly less and more volume with the shape and atoms relaxed, at 0 K", "program": "dft", "known_error": "In our tests of r²SCAN on nine mostly stiff crystals without moments, the gap's dE/d ln V was on average 1.0 eV from the measured one and its dE/dP 7 meV per GPa, though a soft crystal's error per GPa can be many times that, and those tests say nothing of a magnet's slopes."}, "notes": ["The remaining notes are on the crystal's structure and ground state.", "r²SCAN+U can choose the wrong magnetic order, or give one to a crystal that really has none.", "A U can give moments to a compound with one d electron that really has none, as it does the metal SrVO₃, and VO₂, whose ions really pair."], "caution": "The crystal's structure or ground state is in some doubt; see the notes after the results.", "values": {"gap_slope_with_pressure_meV_per_GPa": -16.8, "gap_slope_with_log_volume_eV": 1.67, "least_direct_gap_slope_with_log_volume_eV": 1.65, "log_moment_slope_with_log_volume": 0.24, "hydrostatic_bulk_modulus_GPa": 99.4}, "structure": {"cell": {"a": 7.733, "b": 8.546, "c": 10.354, "beta": 119.47}, "sites": [["Mg", "4e", 0.2021, 0.1853, 0.3842], ["V", "4e", 0.2107, 0.5015, 0.1843], ["V", "4e", 0.2382, 0.6792, 0.8997], ["V", "4e", 0.2754, 0.5074, 0.6221], ["O", "4e", 0.1075, 0.1557, 0.7152], ["O", "4e", 0.1306, 0.6682, 0.2311], ["O", "4e", 0.1886, 0.5041, 0.007], ["O", "4e", 0.1887, 0.6666, 0.5154], ["O", "4e", 0.2034, 0.1526, 0.0235], ["O", "4e", 0.2151, 0.5032, 0.7642], ["O", "4e", 0.461, 0.0148, 0.8039], ["O", "4e", 0.4787, 0.6937, 0.9888]], "relaxed_in": "r²SCAN+U (U = 1 eV on V)", "starting_structure": "a calculated one from the Materials Project"}, "ground_state": {"method": "r²SCAN+U", "program": "dft", "energy_above_hull_meV_per_atom": 3, "band_gap_eV": 1.61, "magnetic_order": "ferromagnetic", "kind_of_order_is_decided_in_this_method": false}, "notes_on_the_results": {"notes": ["With 2% less and more volume (steps of 0.02 in ln V), and the shape and atoms relaxed, in the same magnetic order, the pressure changes by +2.16 and −1.82 GPa, which is a bulk modulus of 99.4 GPa. Each 1% of volume changes a by 0.43%, b by 0.26% and c by 0.17%, and the angles too.", "The r²SCAN+U gap changes by −34 meV when squeezed and by +32 meV when stretched, so dE/d ln V is 1.67 eV and dE/dP is −16.8 meV per GPa.", "The least direct gap changes by −34 meV when squeezed and by +32 meV when stretched, so its dE/d ln V is 1.65 eV and its dE/dP is −16.6 meV per GPa.", "The integral of the spin density's size, which is 0.11 μB per atom, changes by −0.52% when squeezed and by +0.43% when stretched, so d ln m/d ln V is 0.24. The net moment doesn't change.", "The remaining notes are on the crystal's structure and ground state.", "The magnetic order is undecided, since the lowest states are too close to rank with confidence."]}, "run_times": {"this_property": ["r²SCAN+U relaxation in a fixed cell, 9 runs (48 atoms, 60 k-points, spin-polarised): from 58 s (2 steps) to 4.5 min (7 steps) on 16 vCPUs (Intel Xeon), summing to 27 min.", "r²SCAN+U single point with band energies, 3 runs (48 atoms, 60 k-points, bands at 49 k-points, spin-polarised): 78 s to 1.9 min each on 16 vCPUs (Intel Xeon), summing to 5.0 min.", "Together these used 8.5 vCPU-hours."]}}